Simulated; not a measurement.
{"formula": "C15H13N3O2", "space_group": "P-1", "property": "band gap", "method": {"name": "HSE06, without phonons or spin–orbit coupling, but for the values that name the coupling", "program": "dft", "known_error": ""}, "notes": ["Coordinates of k are in the reciprocal axes of the conventional cell."], "values": {"band_gap_eV": 3.99, "gap_type": "direct", "valence_top_at": "zone-boundary point k = (0.5, 0.5, −0.5)", "conduction_bottom_at": "zone-boundary point k = (0.5, 0.5, −0.5)", "least_direct_gap_eV": 3.99, "band_gap_with_spin_orbit_eV": 4.0}, "structure": {"cell": {"a": 6.506, "b": 8.821, "c": 11.244, "alpha": 103.58, "beta": 102.76, "gamma": 93.43}, "sites": [["C", "2i", 0.0089, 0.4565, 0.2992], ["C", "2i", 0.1402, 0.7668, 0.8735], ["C", "2i", 0.2043, 0.0106, 0.881], ["C", "2i", 0.2306, 0.7718, 0.1001], ["C", "2i", 0.2288, 0.1537, 0.8511], ["C", "2i", 0.2407, 0.8956, 0.4136], ["C", "2i", 0.2514, 0.0051, 0.008], ["C", "2i", 0.2784, 0.8507, 0.5264], ["C", "2i", 0.3002, 0.2886, 0.9492], ["C", "2i", 0.3208, 0.1383, 0.1064], ["C", "2i", 0.34, 0.8256, 0.3213], ["C", "2i", 0.3445, 0.2809, 0.0746], ["C", "2i", 0.4169, 0.7398, 0.5458], ["C", "2i", 0.4804, 0.7161, 0.3392], ["C", "2i", 0.4803, 0.3254, 0.5468], ["H", "2i", 0.0326, 0.5836, 0.3158], ["H", "2i", 0.0563, 0.5546, 0.8966], ["H", "2i", 0.0924, 0.5757, 0.6431], ["H", "2i", 0.1626, 0.4141, 0.3271], ["H", "2i", 0.1376, 0.9842, 0.3962], ["H", "2i", 0.1922, 0.1586, 0.7533], ["H", "2i", 0.2007, 0.9001, 0.6], ["H", "2i", 0.3204, 0.402, 0.9288], ["H", "2i", 0.3539, 0.1326, 0.2034], ["H", "2i", 0.37, 0.4101, 0.5312], ["H", "2i", 0.3963, 0.3884, 0.149], ["H", "2i", 0.4442, 0.705, 0.6337], ["H", "2i", 0.4447, 0.3362, 0.7348], ["O", "2i", 0.1882, 0.6323, 0.0863], ["O", "2i", 0.303, 0.8783, 0.2116], ["N", "2i", 0.09, 0.6108, 0.8332], ["N", "2i", 0.1355, 0.863, 0.8004], ["N", "2i", 0.2102, 0.8445, 0.003]], "relaxed_in": "r²SCAN+rVV10", "starting_structure": "a measured one from the Crystallography Open Database"}, "ground_state": {"method": "r²SCAN+rVV10", "program": "dft", "energy_above_hull_meV_per_atom": 199, "band_gap_eV": 3.22, "magnetic_order": "none"}, "notes_on_the_results": {"notes": ["The valence bands are as high at the zone-boundary point k = (0.5, −0.5, 0), to within 0.01 eV.", "The gap with spin–orbit coupling is HSE06's, plus the 0.01 eV that the coupling adds to the gap in r²SCAN on this structure."]}, "run_times": {"this_property": ["HSE06 single point with band energies (66 atoms, 12 k-points, bands at 6 k-points): 19 s on 32 vCPUs (AMD EPYC).", "r²SCAN single point, 2 runs (66 atoms): 6 s (16 k-points) and 17 s (72 k-points) on 16 vCPUs (AMD EPYC).", "r²SCAN single point with band energies, 2 runs (66 atoms, 16 k-points): 13 s (bands at 29 k-points) and 17 s (bands at 82 k-points) on 16 vCPUs (AMD EPYC).", "r²SCAN+SOC single point with band energies (66 atoms, 16 k-points, with a search for the band edges over many further k-points): 21 s on 16 vCPUs (AMD EPYC).", "Together these used 30 vCPU-minutes.", "Of these, the runs added for a study of the band edges with spin–orbit coupling (methods run: r²SCAN, r²SCAN+SOC) used 20 vCPU-minutes.", "A calculation may also rest on runs that weren't added for it."]}}